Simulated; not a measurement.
{"formula": "Ag3TcBr2F6", "space_group": "C2/m", "property": "relaxed structure and formation energy", "method": {"name": "r²SCAN", "program": "dft", "known_error": "On oxides and halides in our tests, it missed measured formation enthalpies by 0.07 eV per atom and volumes by 1% on average. Its competing phases and elements may have used any of our builds. Put on one zero, their energies agreed within 0.13 meV per atom in nine of ten, but about one magnetic run in fifty ended in another state."}, "notes": ["A learned potential took the relaxation's first steps, and DFT finished it. No distortion of lower symmetry was looked for, except any that an order of spins or orbitals brings, so the crystal may be unstable against one.", "The hull is built from a list of measured and predicted phases of these elements, in the same method. Most of those were relaxed by a learned potential and then loosely by DFT, which in a few left the potential's cell as it was.", "In our tests the cohesive energies of 22 transition metals missed by 0.4 eV per atom on average, and a compound carries its elements' errors in proportion.", "The density takes Tc's mass number as 98.", "The states at the Fermi level are averaged over about 0.1 eV.", "A label such as Ag1 counts that element's sites, in the structure's order.", "The formation energy is relative to fcc Ag, hcp Tc, solid Br₂ and F₂ molecules.", "Our list of phases has no other structure of this formula, so none was compared.", "Technetium has no stable isotope, so this crystal is radioactive.", "Without a U, r²SCAN can turn an insulating oxide or halide with moments into a metal.", "r²SCAN can give a metal moments that are too large, or that the real one lacks, and can choose the wrong order."], "structure": {"cell": {"a": 13.344, "b": 6.706, "c": 4.805, "beta": 88.8}, "sites": [["Ag", "2a", 0, 0, 0], ["Ag", "4f", 0.25, 0.25, 0.5], ["Tc", "2d", 0, 0.5, 0.5], ["Br", "4i", 0.1887, 0, 0.1382], ["F", "4i", 0.3811, 0, 0.7245], ["F", "8j", 0.0626, 0.2946, 0.7141]], "relaxed_in": "r²SCAN", "before_relaxation": {"source": "a calculated one from the Alexandria database", "space_group": "C2/m", "cell": {"a": 13.688, "b": 7.005, "c": 4.971, "beta": 92.74}, "sites": [["Ag", "2a", 0, 0, 0], ["Ag", "4f", 0.25, 0.25, 0.5], ["Tc", "2d", 0, 0.5, 0.5], ["Br", "4i", 0.187, 0, 0.1533], ["F", "4i", 0.3865, 0, 0.712], ["F", "8j", 0.0628, 0.302, 0.716]]}}, "values": {"formation_energy_eV_per_atom": -1.547, "energy_above_hull_meV_per_atom": 0, "cohesive_energy_eV_per_atom": 3.45, "band_gap_eV": 0.0, "states_at_fermi_level_per_eV_per_atom": 0.48, "unenhanced_sommerfeld_coefficient_mJ_per_K2_per_mol_of_atoms": 1.12, "density_g_per_cm3": 5.37, "volume_Å3_per_atom": 17.91, "magnetic_order": "ferromagnetic", "kind_of_order_is_decided_in_this_method": true, "net_moment_μB_per_formula_unit": 2.0, "dimensions_of_bonding": 3, "is_polar": false, "nearest_neighbours_Å": {"Tc–F": 1.9, "Ag–F": 2.54, "Ag–Br": 2.56}, "neighbours": {"Ag1": "4 F at 2.54 Å and 2 Br at 2.62 Å", "Ag2": "2 Br at 2.56 Å and 4 F (2 at 2.67 and 2 at 2.70 Å)", "Tc": "6 F (2 at 1.90 and 4 at 1.92 Å) [TcF₆ octahedron, angles 86 to 94°]", "Br": "3 Ag (2 at 2.56 and 1 at 2.62 Å)", "F1": "1 Tc at 1.90 Å and 2 Ag at 2.67 Å", "F2": "1 Tc at 1.92 Å and 2 Ag at 2.54 and 2.70 Å"}, "shortest_distances_of_other_pairs_Å": {"Ag–Ag": 3.35, "Ag–Tc": 3.73}, "lowest_mixture_of_other_formulas": [{"formula": "AgTcF6", "space_group": "R-3", "share_of_atoms": 0.444, "formation_energy_eV_per_atom": -2.075, "structure_is_by_analogy": true}, {"formula": "Ag5Br6", "space_group": "C2/m", "share_of_atoms": 0.306, "formation_energy_eV_per_atom": -0.438, "structure_is_from": "Alexandria"}, {"formula": "Ag2TcF6", "space_group": "P4_2/mnm", "share_of_atoms": 0.25, "formation_energy_eV_per_atom": -1.924, "structure_is_from": "OQMD"}], "energy_above_that_mixture_meV_per_atom": -10}, "notes_on_the_results": {"notes": ["Through its 2 Br and 4 F, Ag1 shares corners with 8 Ag (Ag–F/Br–Ag 114 to 120°) and 4 Tc. Through its 2 Br and 4 F, Ag2 shares edges with 2 Ag and 2 Tc, and corners with 4 Ag (Ag–F/Br–Ag 114 to 120°). Through its 6 F, Tc shares edges with 4 Ag, and corners with 4 Ag.", "The relaxed crystal is itself among the listed phases, one from Alexandria.", "Its Fermi level lies about 0.5 eV below a gap of about 1.5 eV, with 1 hole between them for every 12 atoms."]}, "run_times": {"relaxation_and_ground_state": ["The learned potential PET-MAD, first guess at the structure, which DFT may not use (12 atoms): 12 s on 4 vCPUs (AMD EPYC).", "r²SCAN single point, 2 runs (12 atoms): 15 s (120 k-points, light settings) and 21 s (48 k-points, spin-polarised) on 4 vCPUs (Intel Xeon).", "r²SCAN single point, 17 runs (spin-polarised, light settings): from 8 s (12 atoms, 120 k-points) to 67 s (48 atoms, 64 k-points) on 16 vCPUs, summing to 6.6 min.", "r²SCAN relaxation, 5 runs (spin-polarised): from 32 s (12 atoms, 480 k-points, 2 steps) to 20 min (48 atoms, 120 k-points, 6 steps) on 16 vCPUs, summing to 25 min.", "r²SCAN single point with band energies, 2 runs (12 atoms, 480 k-points, spin-polarised): 42 s (bands at 24 k-points) and 55 s (bands at 271 k-points) on 16 vCPUs (Intel Xeon).", "Together these used 8.9 vCPU-hours."]}}